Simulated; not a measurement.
{"formula": "Tb", "space_group": "P6_3/mmc", "property": "optical response and colour of a metal", "method": {"name": "r²SCAN", "program": "our DFT code", "known_error": "In our tests on 21 metals, its reflectance near 633 nm missed the measured one by 4 percentage points in the median, but by 19 to 28 in copper, TiN and AuAl₂, and in an earlier test by 38 in VN."}, "notes": ["The spectrum is that of independent particles, without local fields or spin–orbit coupling. The free electrons' damping isn't calculated, but taken as 0.1 eV. The transitions between bands are smeared by 0.1 eV, and their lifetimes, which would smooth peaks and dips, are left out.", "The remaining notes are on the crystal's structure and ground state.", "Tb is calculated as trivalent, with its 4f electrons held in the core, so their moment and levels are left out. Its PAW file is pslibrary's, regenerated with an added f projector that was set by agreement with VASP."], "caution": "Some of these results are doubtful; see the notes after them.", "structure": {"cell": {"a": 3.632, "c": 5.721}, "sites": [["Tb", "2c", "1/3", "2/3", 0.25]], "relaxed_in": "r²SCAN", "starting_structure": "a measured one from the Crystallography Open Database"}, "values": {"unscreened_plasma_energy_of_free_electrons_eV": null, "reflectance_percent": null, "colour_CIELAB": null}, "ground_state": {"method": "r²SCAN", "program": "our DFT code", "energy_above_hull_meV_per_atom": 0, "magnetic_order_without_4f_moments": "antiferromagnetic", "kind_of_order_is_decided_in_this_method": false}, "notes_on_the_results": {"notes": ["Our DFT code's run for the spectrum lost most of the crystal's weak moments, so these figures aren't those of its magnetic state. They aren't given as values.", "The free electrons' plasma energy is 4.30 eV (3.7 across c and 5.3 along c). The plasmon is given for light polarised along c, where the crystal conducts best. That polarisation's ε₁ first rises through zero at 1.13 eV, but with an ε₂ of 12 that is too damped to count as a plasmon. The lowest zero that is sharp, or has little loss, is the plasmon at 7.54 eV. By axis, the lowest plasmons are: 7.63 eV (a zero at 0.81 eV is too damped) across c and 7.54 eV (a zero at 1.13 eV is too damped) along c.", "The transitions between bands give a mean ε₂ of 20 at 0.5 eV, 17 at 1 eV, 24 at 2 eV, 11 at 3 eV and 3.4 at 5 eV. Up to 8 eV, it has a local peak of 26 at 1.8 eV. For light polarised along c, their ε₂ is already over 1 at 0.3 eV, the lowest energy that is looked at, so no onset is given. A clear window, in which it stays under 1 just above the plasmon, is looked for only where the plasmon lies under 5 eV.", "At 633 nm (1.96 eV) the mean ε is −2.2 + 24i, so that −ε₁/ε₂ is 0.09, and a flat surface reflects 59%, as a mean over polarisations. By axis, ε is 0.54 + 25i across c and −7.8 + 23i along c. By axis it reflects 57% across c and 63% along c, a contrast of 6 points.", "It reflects 62% at 450 nm, 59% at 550 nm and 58% at 650 nm, with a dip to 56% at 508 nm. In daylight that is a lightness L* of 81, with a* = 2 (red is positive and green negative) and b* = −1 (yellow is positive and blue negative), for a chroma of 3.", "An opaque piece absorbs 42% of sunlight (AM1.5G), and a free film 10 nm thick, with its ε averaged over directions, would pass 22% of daylight.", "A sphere of it in water, far smaller than the wavelength, has a cross-section for absorption, in μm² for each μm³, of 17 from 400 to 700 nm and 5.6 from 700 to 1350 nm, as means over photon energy. It has no strong, clear peak between 0.5 and 5 eV, but rises to 145 by 5 eV. The sphere's plasmon needs ε₁ near −3.5 and a small ε₂.", "From 800 to 2500 nm the transitions between bands give a mean ε₂ of 21. Within that range their ε₂ is 20 at 0.5 eV, 20 at 0.75 eV, 17 at 1 eV, 24 at 1.25 eV and 24 at 1.5 eV.", "From 0.82 eV to 1.13 eV, ε₁ is negative for one polarisation and positive for another, and that is the widest of several such stretches. But to count as hyperbolic it has to be larger in size than ε₂ in both, and no such range is 0.05 eV wide. Within that stretch it comes nearest at 1.06 eV, where ε is 10 + 24i across c and −5.4 + 11i along c.", "Its magnetic order, with its orbitals, has less symmetry than the structure, and so adds to any difference between polarisations. Domains, or warmth, would average that part out. The 4f electrons of Tb are held in the core, so every transition from or to them is missing.", "The remaining notes are on the crystal's structure and ground state.", "The magnetic order is undecided, since the lowest states are too close to rank with confidence. DFT often gives a metal weak moments, outside its 4f shells, that the real one lacks, so this one's may not be real. In the real crystal, ordered 4f spins can induce such weak moments, and set their order."]}, "run_times": {"this_property": ["Our DFT code, r²SCAN single point with independent-particle optics (4 atoms, 1,944 k-points, 56 empty bands, k·p interpolation between the k-points, spin-polarised): 4.3 min on 16 vCPUs (AMD EPYC)."]}}